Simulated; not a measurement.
{"step": "Co(CH2CHCH2)(CO)3* → Co(CH2CHCH2)(CO)2* + CO*", "covered_by": "Si*, 24 in the cell, or 16.1 a nm²", "face": "CoSi₂(111)", "about": "Part of a network of reactions for the thermal atomic layer deposition of CoSi2 on itself. The slab was cut from the crystal at rev-vdW-DF2's lattice (a = 5.349 Å), and is 10.7 Å thick, with its lowest 50% of atoms held and Si outermost. In rev-vdW-DF2 it had the lowest surface energy of 18 endings of 9 low-index faces that aren't polar, each in its smallest cell, at chemical potentials midway between those of the film's equilibria with its two neighbouring solids. In rev-vdW-DF2's tests of this slab with Cl, CO and an adatom, a finer k-mesh than the energies' moved an energy of adsorption by up to 0.02 eV (1.6%), a wider cell (where the site was the same) by 0.01 eV (1.2%), and more held layers by 0.09 eV (7.5%), where the percentages are of those energies' mean size.", "method": "Plane-wave PAW DFT in our DFT code. rev-vdW-DF2 made the structures and vibrations, from starts that learned potentials proposed, and r²SCAN+rVV10, optB88-vdW and RPBE are single points on those structures. optB88-vdW is close kin to rev-vdW-DF2, so their agreement shows little. RPBE has no dispersion, so it binds large fragments too weakly, to the slab and to each other. A star marks what is adsorbed. Energies are electronic, with no zero-point energy unless they say so. PET-MAD ran with D3 dispersion. The slab is Co48Si96, with its lowest 72 atoms held, in a cell of 1.49 nm² by 32.5 Å, with a dipole correction. Its k-mesh is 2×2 shifted for structures and 3×3 shifted for energies, which are extrapolated from a Gaussian smearing of 0.2 eV. Each energy had a search for lower electronic states. rev-vdW-DF2's also tested for a magnet, and the other methods have spin only where it found one. In a bond or a structure the slab's atoms are marked (s) and the layer's (l), and z is from the slab's highest atom under the layer alone. Atoms count as bonded within 1.22 times the sum of their covalent radii plus 0.1 Å, and hollows of different stacking aren't told apart. Wavenumbers are with the slab held still, so by the reduced mass the stretch of a bond to one of its atoms is too low, by up to about half where that atom is much the lighter. The layer is held still too, so the stretch of a heavy atom's bond to one of its light atoms can be several times too low. The layer serves as the surface. Its atoms stay near their places in the lowest arrangement found in which all touch the slab, and none of the slab's moves by over about 1.8 Å. Each energy is taken against that layer alone. Whatever the equation names is added to the whole layer. Whether such a layer would form, or last at a process's temperature, isn't tested here. Each reactant and product is at its lowest found, in a cell of its own with the whole layer. But Co(CH2CHCH2)(CO)3* was sought by landing the free molecule, so a lower form may lie behind a barrier. A path may pass through such a form, and the values still count from the given one.", "the_layer_alone_in_rev-vdW-DF2": {"copies_by_their_bonds": {"Si to 1 Si": 12, "Si to 1 Co and 3 Si": 12}, "contacts_of_bonding_length_between_copies": {"Si–Si": 36}}, "search": "The learned potential PET-MAD began 18 scans and 40 guesses with the bonds half made, and refined the lowest. DFT tried 2 of its lowest paths, and a lower one may exist. Moves between sites are taken to be faster than the step.", "known_errors": ["Against 15 barriers of small molecules on Ru, Rh, Ir and NiAl, derived from measurements (three are those of functionals that match molecular beams, one of them RPBE), the mean absolute error was 0.41 eV (46% of the mean size) in rev-vdW-DF2, 0.50 (55%) in r²SCAN+rVV10, 0.35 (39%) in optB88-vdW and 0.16 (18%) in RPBE. On average rev-vdW-DF2 put the 7 from the gas 0.56 eV (77%) too low, the 5 splittings on the surface 0.29 eV (31%) too low and the 3 recombinations 0.28 eV (22%) too high. In rev-vdW-DF2, 29 differences between them of over 0.2 eV (0.87 on average) were 58% off, and 86% had the right sign. So rev-vdW-DF2 missed our pass mark (0.2 eV and 25%, with differences under 50% off and 85% right in sign). RPBE met it. Trends between faces are barely tested. No measured case had a halogen, a precursor or a large ligand, or was on Mo or a silicide.", "In all 26 whole reactions that were checked against tabulated enthalpies (of metal halides, carbonyls and RuO₄), all four methods put the way from the gaseous precursor to the film too far uphill, by a mean 1.6 to 1.9 eV a molecule (47% to 57% of the mean size). Their spread doesn't show this error, and how it's shared among the steps is unknown.", "That check is of clean faces. Among spectators only two values were checked, water's binding among O on Ru and CO's barrier to burning among O on Rh (with 0.44 of a layer, against the measured 0.5), and the mean absolute error was 0.18 eV (20% of the mean size) in rev-vdW-DF2, 0.33 (37%) in r²SCAN+rVV10, 0.18 (21%) in optB88-vdW and 0.27 (30%) in RPBE. These are too few for a pass.", "A lower arrangement may exist. A fragment that is no step's reactant has seldom had such a start.", "Of 161 random states and tops on covered faces, a search twice as long from another seed found one lower by over 0.1 eV for 29 (18%), by 1.12 eV at most, and only a higher one for 25. It found one for 1 of the 2 that had none.", "In 14 random cases with no spin in the narrower cells, VASP's r²SCAN+rVV10 gave the saddles' heights over their two ends within 0.008 eV of this program's on average (1.0% of their mean size), and 0.04 eV at worst."], "outcome": "On the lowest proposed path DFT couldn't converge this step's saddle, so the barrier is only an estimate, which may be too high or too low. The top is no stationary point: DFT relaxed it with its reacting coordinates held where PET-MAD's path was highest, and with springs on any other bond within the adsorbate that was about to part. Its distances from the slab were held too, as a first relaxation slid away from that point or was otherwise unsound. ", "top_above_the_reactants_eV": {"clean": {"rev-vdW-DF2": 0.27, "r²SCAN+rVV10": 0.1, "optB88-vdW": 0.43, "RPBE": 0.84}}, "top_above_the_free_molecule_eV": {"clean": {"rev-vdW-DF2": -0.29, "r²SCAN+rVV10": -0.52, "optB88-vdW": -0.26, "RPBE": 1.13}}, "in_rev-vdW-DF2": {"apart": {"Co(CH2CHCH2)(CO)3*": "C to 1 Si (×2)"}, "at_the_top": {"bonds_to_the_slab_Å": {"Co1–Si(l)": [2.26], "C2–Si(l)": [1.9]}, "own_bonds_Å": {"Co1–C5": 2.14, "C2–C5": 1.51, "Co1–C7": 2.04, "C5–C7": 1.4, "Co1–C10": 1.74, "C10–O11": 1.16, "Co1–C12": 1.73, "C12–O13": 1.16, "C14–O15": 1.15}, "bader_charge_e": -0.91, "bader_charges_e": {"Co1": 0.42, "C2": -0.65, "C5": -0.13, "C7": -0.11, "C10": 0.91, "O11": -1.12, "C12": 0.86, "O13": -1.12, "C14": 1.0, "O15": -1.13}, "work_function_eV": {"the_layer_alone": 5.13, "with_it": 4.98}, "wavenumbers_cm-1": "64i 45i 24i 4i 43 52 62 75 87 101 107 149 173 240 245 295 304 344 368 452 460 496 545 559 598 683 729 869 916 927 1028 1109 1152 1224 1356 1380 1474 1930 1974 2008 2883 2955 3009 3019 3101"}}, "notes": ["Co(CH2CHCH2)(CO)3* is bound differently on the clean face (no bond to the slab), so the two faces' values are of unlike states.", "Co(CH2CHCH2)(CO)3* is taken as it lands from the gas, with no full bond from its Co to the slab. A form with one may be much lower, and may be the one in which it lands on another face."], "run_times": ["a search for a fragment's layers with the learned potential PET-MAD (179 atoms): 16,302 s on 16 vCPUs (Intel Xeon).", "anneals by molecular dynamics, and relaxations with a learned potential, and not DFT (168 atoms): 153 s on one shared H100.", "relaxations with a learned potential, and not DFT (168 atoms): 1 s on one shared H100.", "rev-vdW-DF2 relaxation of a slab in our DFT code, 2 runs (168 atoms): 102 to 139 s each on 16 vCPUs (AMD EPYC).", "rev-vdW-DF2 single point on a slab in our DFT code, with a search for lower electronic states, 3 runs (168 atoms): 45 to 819 s each on 16 vCPUs (AMD EPYC, Intel Xeon).", "a search for a fragment's poses with the learned potential PET-MAD (183 atoms): 2,106 s on 16 vCPUs (Intel Xeon).", "a search for a step's saddles with the learned potential PET-MAD (183 atoms): 7,905 s on 16 vCPUs (Intel Xeon).", "rev-vdW-DF2 search for a saddle and its ends in our DFT code, with the learned potential PET-MAD choosing the steps (183 atoms): 26,332 s on 16 vCPUs (AMD EPYC).", "r²SCAN+rVV10 single point on a slab in our DFT code, with a search for lower electronic states, 2 runs (168 to 183 atoms): 731 to 732 s each on 16 vCPUs (Intel Xeon).", "optB88-vdW single point on a slab in our DFT code, with a search for lower electronic states, 2 runs (168 to 183 atoms): 122 to 230 s each on 16 vCPUs (AMD EPYC, Intel Xeon).", "RPBE single point on a slab in our DFT code, with a search for lower electronic states, 2 runs (168 to 183 atoms): 120 to 124 s each on 16 vCPUs (AMD EPYC, Intel Xeon).", "rev-vdW-DF2 relaxation of a held top in our DFT code, with the learned potential PET-MAD choosing the steps (183 atoms): 1,249 s on 16 vCPUs (AMD EPYC).", "rev-vdW-DF2 single point on a slab in our DFT code, with a search for lower electronic states (183 atoms): 1,488 s on 32 vCPUs (Intel Xeon).", "a run of our DFT code that needed more memory, 3 runs (183 atoms): 443 to 2,523 s each on 16 vCPUs (Intel Xeon).", "rev-vdW-DF2 force constants of an adsorbate by finite differences in our DFT code, 3 runs (183 atoms): 1,592 to 3,517 s each on 32 vCPUs (AMD EPYC, Intel Xeon)."]}